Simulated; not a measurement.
{"formula": "Na2S", "space_group": "Fm-3m", "property": "the elastic constants, and the bulk, shear and Young's moduli, in HSE06+D3", "method": {"name": "small strains in HSE06, starting from the crystal as relaxed in HSE06+D3", "program": "dft", "run_in": "HSE06+D3", "as_run": ["The DFT code strained the relaxed crystal in HSE06+D3. Its stresses are corrected for a coarse k-mesh by runs of r²SCAN+rVV10."], "in_general": "The crystal is relaxed in HSE06, with D3 dispersion if its ground state is in HSE06+D3 or has layers, chains or molecules, and strained slightly along each independent direction, in its magnetic order. Each cell's atoms are relaxed on a coarse k-mesh, and r²SCAN's change of stress on a fine one corrects for that, except in magnetic, correlated or nearly gapless insulators. The moduli are Hill's means at 0 K. The DFT code relaxes the crystal and each strained cell's atoms, and gives the stresses. Our own scripts combine them and fit the constants."}, "notes": ["The DFT code strained the relaxed crystal in HSE06+D3. Its stresses are corrected for a coarse k-mesh by runs of r²SCAN+rVV10."], "structure": {"cell": {"a": 6.359}, "sites": [["Na", "8c", 0.25, 0.25, 0.25], ["S", "4a", 0, 0, 0]], "relaxed_in": "HSE06+D3", "starting_structure": "a measured one from the Crystallography Open Database"}, "values": {"bulk_modulus_in_HSE06+D3_in_GPa": 36, "shear_modulus_in_HSE06+D3_in_GPa": 21, "Young's_modulus_in_HSE06+D3_in_GPa": 52}, "notes_on_the_results": {"notes": ["Elastic constants in GPa (atoms relaxed under strains of about 1%): C₁₁ = 62.8, C₁₂ = 22.3, C₄₄ = 21.1.", "A polycrystal, by Hill's mean: bulk modulus 35.8 GPa, shear modulus 20.7 GPa, Young's modulus 52.2 GPa, Poisson's ratio 0.26.", "Held at the hybrid's lattice and not its own, and with its atoms relaxed, r²SCAN+rVV10 gives a bulk modulus of 40.6 GPa and a shear modulus of 21.1 GPa."]}, "run_times": {"this_calculation": ["r²SCAN+rVV10 relaxation in a fixed cell for the elastic constants, 3 runs (3 atoms, 7×7×7 k-mesh): from 4 s (1 step) to 14 s (3 steps) on 4 vCPUs, summing to 26 s.", "HSE06+D3 relaxation in a fixed cell for the elastic constants, 2 runs (3 atoms, 4×4×4 k-mesh, 1 step): 3 to 11 s each on 16 vCPUs (AMD EPYC).", "r²SCAN+rVV10 single point for the elastic constants, 4 runs (3 atoms): from 2 s (4×4×4 k-mesh) to 5 s (7×7×7 k-mesh) on 4 vCPUs, summing to 14 s.", "Together these used 6.4 vCPU-minutes."]}}